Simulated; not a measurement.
{"formula": "K3DySi2O7", "space_group": "P6_3/mcm", "property": "elastic stiffness", "method": {"name": "r²SCAN, from the stresses under strains of about 1% with the atoms relaxed, at 0 K", "program": "our DFT code", "known_error": "In our tests of r²SCAN on semiconductors and insulators without moments, the bulk modulus was typically 6% from the measured one (167 crystals), and the shear modulus 4%, mostly too high (57)."}, "notes": ["The constants are the independent ones, in Voigt's notation, with x along a and y in the plane of a and b.", "The first three moduli are a polycrystal's, as Hill's means of Reuss's and Voigt's bounds, and they give the sound speeds and the Debye temperature. The hydrostatic bulk modulus is a single crystal's, in the limit of zero pressure. The minimum conductivity is Cahill's estimate of what vibrations alone would carry in the same solid fully disordered, at high temperature, and isn't the crystal's.", "An elastically stable crystal can still have unstable vibrations.", "With 4f held in the core, any softening from those electrons' order or their response to a strain is left out. In our tests on 19 such crystals of trivalent lanthanides, eight of them elements, the bulk modulus was typically 4% from the measured one.", "The remaining notes are on the crystal's structure and ground state.", "Dy is calculated as trivalent, with its 4f electrons held in the core, so their moment and levels are left out. Its PAW file is pslibrary's, regenerated with an added f projector that was set by agreement with VASP.", "The gap in r²SCAN is usually too narrow, but the 4f levels that are left out, above all Pr's and Tb's, can really lie inside a wide gap, and make the real one narrower still."], "caution": "The crystal's structure or ground state is in some doubt; see the notes after the results.", "structure": {"cell": {"a": 9.857, "c": 14.352}, "sites": [["K", "2b", 0, 0, 0], ["K", "4c", "1/3", "2/3", 0.25], ["K", "12k", 0.3319, 0, 0.0904], ["Dy", "2a", 0, 0, 0.25], ["Dy", "4d", "1/3", "2/3", 0], ["Si", "12k", 0.3416, 0, 0.6429], ["O", "6g", 0.5923, 0, 0.25], ["O", "12k", 0.1773, 0, 0.6476], ["O", "24l", 0.1554, 0.4773, 0.5918]], "relaxed_in": "r²SCAN", "starting_structure": "a measured one from the Crystallography Open Database"}, "values": {"bulk_modulus_GPa": 97.1, "shear_modulus_GPa": 51.0, "young_modulus_GPa": 130, "poisson_ratio": 0.28, "elastically_stable": true, "elastic_constants_GPa": {"C11": 166, "C12": 66.9, "C13": 58.2, "C33": 176, "C44": 48.9}, "density_g_per_cm3": 3.7, "hydrostatic_bulk_modulus_GPa": 97.1, "bulk_modulus_bounds_GPa": [97.1, 97.1], "shear_modulus_bounds_GPa": [50.9, 51.1], "universal_anisotropy_index": 0.02, "bulk_over_shear_modulus": 1.9, "young_moduli_along_x_y_z_GPa": [131, 131, 147], "linear_compressibilities_along_x_y_z_per_TPa": [3.44, 3.44, 3.41], "longitudinal_sound_speed_km_per_s": 6.68, "transverse_sound_speed_km_per_s": 3.71, "mean_sound_speed_km_per_s": 4.14, "debye_temperature_K": 494, "minimum_lattice_thermal_conductivity_W_per_m_K": 1.3}, "ground_state": {"method": "r²SCAN", "program": "our DFT code", "energy_above_hull_meV_per_atom": 0, "magnetic_order_without_4f_moments": "none"}, "notes_on_the_results": {"notes": ["The remaining notes are on the crystal's structure and ground state.", "Learned potentials relaxed some other structures of this formula and put them higher, and DFT didn't calculate them, so one may still be lower."]}, "run_times": {"this_property": ["Our DFT code, r²SCAN relaxation in a fixed cell for the elastic constants, 5 runs (78 atoms, 18 k-points): from 28 s (5 steps) to 2.5 min (6 steps) on 16 vCPUs, summing to 5.7 min."]}}